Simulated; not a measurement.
{"formula": "Ga2O3", "space_group": "R-3c", "property": "shifts of the vibrations at Γ with pressure", "method": {"name": "harmonic modes at Γ, from force constants by perturbation theory in r²SCAN, in cells with 2% less and more volume, with the shape and atoms relaxed", "program": "The DFT code, with our own scripts for the modes and their slopes", "known_error": "In our tests on 14 insulators without moments, half of 62 measured slopes, all under 10 cm⁻¹ per GPa, were met within 0.4, and nine in ten within 1.1."}, "notes": ["A Grüneisen parameter is −d ln ν/d ln V, and a slope is that times the frequency over the bulk modulus, both at zero pressure and 0 K.", "In our tests, two codes' Grüneisen parameters differed by up to 0.15 for lines above 170 cm⁻¹, and mostly by up to 0.4 for those from 90 to 150, and none under 90 was compared. For a line near 90 cm⁻¹ that pressure softens fast, they were −5.9 and −4.4.", "Polar modes are taken at their transverse frequencies.", "The remaining notes are on the crystal's structure and ground state.", "The measured crystal that matches it was made under high pressure, and may be only metastable at normal pressure.", "A real form can lie above another if it is made at high pressure or temperature. DFT can also misrank two forms, as r²SCAN puts rutile above anatase, and hcp Co above bcc.", "The gap in r²SCAN is typically 20 to 30% too narrow, by our tests."], "caution": "The crystal's structure or ground state is in some doubt; see the notes after the results.", "values": {"highest_mode_slope_cm-1_per_GPa": 4.6, "highest_mode_gruneisen_parameter": 1.53, "least_gruneisen_parameter_of_modes_from_50_cm-1": 0.6, "modes": [{"frequency_cm-1": 217, "symmetry": "A1g", "allowed_in": "Raman", "gruneisen_parameter": 1.46, "slope_cm-1_per_GPa": 1.4, "kinetic_energy_and_motion": "Ga 99%"}, {"frequency_cm-1": 239, "symmetry": "Eg", "allowed_in": "Raman", "gruneisen_parameter": 1.4, "slope_cm-1_per_GPa": 1.4, "kinetic_energy_and_motion": "Ga 96%"}, {"frequency_cm-1": 286, "symmetry": "Eg", "allowed_in": "Raman", "gruneisen_parameter": 1.68, "slope_cm-1_per_GPa": 2.1, "kinetic_energy_and_motion": "Ga 75%, O 25%"}, {"frequency_cm-1": 328, "symmetry": "Eg", "allowed_in": "Raman", "gruneisen_parameter": 0.6, "slope_cm-1_per_GPa": 0.8, "kinetic_energy_and_motion": "O 92%"}, {"frequency_cm-1": 429, "symmetry": "Eg", "allowed_in": "Raman", "gruneisen_parameter": 1.95, "slope_cm-1_per_GPa": 3.6, "kinetic_energy_and_motion": "O 82%, Ga 18%; stretches Ga–O"}, {"frequency_cm-1": 540, "symmetry": "A2u", "allowed_in": "infrared", "gruneisen_parameter": 1.84, "slope_cm-1_per_GPa": 4.2, "kinetic_energy_and_motion": "O 98%; stretches Ga–O"}, {"frequency_cm-1": 564, "symmetry": "Eu", "allowed_in": "infrared", "gruneisen_parameter": 1.49, "slope_cm-1_per_GPa": 3.6, "kinetic_energy_and_motion": "O 97%; stretches Ga–O"}, {"frequency_cm-1": 567, "symmetry": "A1g", "allowed_in": "Raman", "gruneisen_parameter": 1.53, "slope_cm-1_per_GPa": 3.7, "kinetic_energy_and_motion": "O 99%; stretches Ga–O"}, {"frequency_cm-1": 681, "symmetry": "Eg", "allowed_in": "Raman", "gruneisen_parameter": 1.63, "slope_cm-1_per_GPa": 4.8, "kinetic_energy_and_motion": "O 98%; stretches Ga–O"}, {"frequency_cm-1": 700, "symmetry": "A2g", "allowed_in": "neither Raman nor infrared", "gruneisen_parameter": 1.53, "slope_cm-1_per_GPa": 4.6, "kinetic_energy_and_motion": "O 100%; stretches Ga–O"}], "other_modes_as_cm-1_and_gruneisen_parameter": [[158, 2.3], [223, 1.79], [272, 1.94], [333, 1.69], [338, 1.04], [468, 2.3], [477, 0.96], [622, 1.4]], "bulk_modulus_GPa": 234, "percent_change_of_axes_for_1_percent_of_volume": {"a": 0.3, "c": 0.4}}, "measured": ["Measured: bulk modulus 220 GPa (powder, synchrotron X-ray diffraction in a diamond-anvil cell)."], "structure": {"cell": {"a": 4.984, "c": 13.443}, "sites": [["Ga", "12c", 0, 0, 0.1446], ["O", "18e", 0.3036, 0, 0.25]], "relaxed_in": "r²SCAN", "starting_structure": "a measured one from the Crystallography Open Database"}, "ground_state": {"method": "r²SCAN", "program": "dft", "energy_above_hull_meV_per_atom": 18, "magnetic_order": "none"}, "notes_on_the_results": {"notes": ["A separate calculation of its harmonic spectrum, by frozen waves, found no imaginary mode at its own wavevectors.", "The remaining notes are on the crystal's structure and ground state.", "The crystal lies 18 meV per atom above another structure of this formula, a measured one (COD 2004987) in space group C2/m."]}, "run_times": {"this_property": ["r²SCAN relaxation in a fixed cell, 5 runs (10 atoms, 432 k-points): from 4 s (1 step) to 22 s (4 steps) on 16 vCPUs (Intel Xeon), summing to 52 s.", "r²SCAN DFPT Γ-point phonons with their ground state, 3 runs (10 atoms, 98 k-points): 19 to 22 s each on 16 vCPUs (AMD EPYC), summing to 60 s.", "Together these used 30 vCPU-minutes."]}}